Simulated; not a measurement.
{"formula": "C18H13N3", "space_group": "P-1", "property": "Bader charges", "method": {"name": "r²SCAN+rVV10, with Bader's analysis of the density", "program": "our DFT code", "known_error": "In our tests on over 100 crystals, our DFT code's and VASP's mean charges of an element differed by 0.01 e in the median, and by about 0.3 e at most, in perchlorates, where our DFT code's match a calculation with all the electrons."}, "notes": ["Sites are numbered by element in the order of the structure's list, and are given only where an element's atoms differ by 0.05 e or more.", "A Bader charge is not an oxidation state: in a salt it's usually smaller, and in an alloy it also counts how the atoms share the space.", "Our own script averages the atoms' charges, and gives any maximum of the density on a bond between two like atoms of a non-metal or metalloid to those atoms.", "The remaining notes are on the crystal's structure and ground state.", "In a crystal of molecules, the gap in r²SCAN+rVV10 was typically 35 to 45% narrower than by G₀W₀ in our tests."], "values": {"mean_charges_e": {"C": 0.17, "H": 0.06, "N": -1.28}, "charges_of_unlike_sites_e": {"C1": -0.04, "C2": 0.55, "C3": -0.02, "C4": 0.6, "C5": -0.04, "C6": 0.6, "C7": -0.05, "C8": 0.77, "C9": -0.05, "C10": -0.05, "C11": 0.53, "C12": 0.38, "C13": -0.01, "C14": -0.03, "C15": -0.01, "C16": -0.04, "C17": -0.01, "C18": -0.04, "H1": 0.08, "H2": 0.05, "H3": 0.1, "H4": 0.11, "H5": 0.06, "H6": 0.1, "H7": 0.1, "H8": 0.03, "H9": 0.02, "H10": 0.07, "H11": 0.02, "H12": 0.06, "H13": 0.04}, "mean_basin_volumes_Å3": {"C": 10.0, "H": 6.6, "N": 16.3}}, "structure": {"cell": {"a": 7.206, "b": 8.537, "c": 10.785, "alpha": 77.09, "beta": 89.44, "gamma": 89.04}, "sites": [["C", "2i", 0.0134, 0.4325, 0.1791], ["C", "2i", 0.0218, 0.2887, 0.1381], ["C", "2i", 0.0687, 0.5644, 0.7039], ["C", "2i", 0.1176, 0.8471, 0.6834], ["C", "2i", 0.1363, 0.7085, 0.6343], ["C", "2i", 0.1925, 0.9832, 0.5888], ["C", "2i", 0.1968, 0.796, 0.2232], ["C", "2i", 0.2183, 0.7519, 0.5055], ["C", "2i", 0.2506, 0.9274, 0.4807], ["C", "2i", 0.2484, 0.8319, 0.0959], ["C", "2i", 0.2791, 0.2373, 0.5027], ["C", "2i", 0.3055, 0.6895, 0.3122], ["C", "2i", 0.3326, 0.0358, 0.3811], ["C", "2i", 0.346, 0.1938, 0.3935], ["C", "2i", 0.4073, 0.7632, 0.0533], ["C", "2i", 0.4612, 0.6154, 0.2701], ["C", "2i", 0.4621, 0.8035, 0.9156], ["C", "2i", 0.488, 0.3458, 0.8573], ["H", "2i", 0.0738, 0.5398, 0.1209], ["H", "2i", 0.084, 0.286, 0.0464], ["H", "2i", 0.076, 0.455, 0.6685], ["H", "2i", 0.0724, 0.8498, 0.2542], ["H", "2i", 0.1642, 0.9158, 0.0277], ["H", "2i", 0.2842, 0.3621, 0.5098], ["H", "2i", 0.3829, 1.0003, 0.2966], ["H", "2i", 0.3638, 0.4008, 0.888], ["H", "2i", 0.4169, 0.7103, 0.8677], ["H", "2i", 0.4053, 0.2848, 0.3178], ["H", "2i", 0.3875, 0.1877, 0.0958], ["H", "2i", 0.4557, 0.468, 0.6609], ["H", "2i", 0.3984, 0.9169, 0.8664], ["N", "2i", 0.0419, 0.8518, 0.7952], ["N", "2i", 0.2042, 0.1335, 0.6019], ["N", "2i", 0.2534, 0.6465, 0.4402]], "relaxed_in": "r²SCAN+rVV10", "starting_structure": "a measured one from the Crystallography Open Database"}, "ground_state": {"method": "r²SCAN+rVV10", "program": "our DFT code", "energy_above_hull_meV_per_atom": 213, "magnetic_order": "none"}, "notes_on_the_results": {"notes": ["The basins leave out 3% of the cell, where the density is under 0.001 electrons per bohr³.", "The remaining notes are on the crystal's structure and ground state.", "Its volume ends 8% smaller than in the measured structure from which it began. The calculation leaves out thermal and zero-point expansion."]}, "run_times": {"this_property": ["Our DFT code, r²SCAN+rVV10 single point with Bader charges (68 atoms, 72 k-points): 26 s on 16 vCPUs (AMD EPYC)."]}}